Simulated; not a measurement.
{"formula": "Ti3Ni4Sb4", "space_group": "I-42m", "property": "spin–orbit splittings at the band edges", "method": {"name": "r²SCAN with spin–orbit coupling", "program": "dft", "known_error": "In our tests on 11 semiconductors with no atom heavier than tellurium, r²SCAN's split-off energies were typically 5% under the measured ones (in Carrier and Wei, arXiv:cond-mat/0403409), while its gaps are usually too narrow, and its spin splittings have had only one test against measurement (Sakano et al., arXiv:1205.3005)."}, "notes": ["The bands, and so the gap, were made self-consistent with spin–orbit coupling, with no atom moved.", "Coordinates of k are in the reciprocal axes of the conventional cell."], "caution": "The crystal's structure or ground state is in some doubt; see the notes after the results.", "structure": {"cell": {"a": 5.878, "c": 11.621}, "sites": [["Ti", "2a", 0, 0, 0], ["Ti", "4d", 0, 0.5, 0.25], ["Ni", "8i", 0.236, 0.236, 0.1295], ["Sb", "4c", 0, 0.5, 0], ["Sb", "4e", 0, 0, 0.2641]], "relaxed_in": "r²SCAN", "starting_structure": "a calculated one from the Open Quantum Materials Database"}, "values": {"r²SCAN_gap_without_the_coupling_eV": 0.72, "r²SCAN_gap_with_the_coupling_eV": 0.7, "valence_top_at": "zone-boundary point k = (0.5, 0.5, 0)", "conduction_bottom_at": "zone-boundary point k = (0, 0, 1)", "valence_spin_splitting_meV": 0, "valence_spin_splitting_coefficient_α_eV_Å": 0.13, "conduction_spin_splitting_meV": 0, "conduction_spin_splitting_coefficient_α_eV_Å": "under 0.05"}, "ground_state": {"method": "r²SCAN", "program": "dft", "energy_above_hull_meV_per_atom": 0, "magnetic_order": "none"}, "notes_on_the_results": {"notes": ["Without the coupling, neither edge is a threefold level that lies clear of the other bands, so no split-off energy is given.", "Spins at the valence edge: the band's two branches lie within 1 meV of each other. Near the zone-boundary point k = (0.5, 0.5, 0) they part by 2αk, with a linear coefficient α of 0.13 eV Å along [1 −1 0] and next to nothing across it. The spins keep mostly to one axis, along [1 1 0]. Their component along it makes up 94% of their squared length, with each direction of k weighted by its splitting squared. The points that are equivalent to it, or nearly, have other axes, and over them all the share is 50%. Rashba's pattern makes up 27% of the spins' squared length, with the same weights.", "Spins at the conduction edge: the band's two branches lie within 1 meV of each other. Near the zone-boundary point k = (0, 0, 1) they have no splitting that is linear in k, or one with a coefficient under 0.05 eV Å. The fit gives about 0.038, which is too small to be resolved here.", "The remaining notes are on the crystal's structure and ground state.", "Without spin–orbit coupling, a narrow gap in r²SCAN of a compound of Sb, Te, Hg or Tl can be too wide as well as too narrow."]}, "run_times": {"this_property": ["r²SCAN+SOC single point with band energies (11 atoms, 75 k-points, with a search for the band edges over many further k-points): 45 s on 16 vCPUs (AMD EPYC)."]}}